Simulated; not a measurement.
{"series": "Si–Si + H₂ → Si–H + H–Si, at the vacancy that O161 leaves in a stack of SiO₂ on Si(110), and in stacks of the same bonding, by the channel's share of Ge", "what_changes": "the channel's share of Ge", "about": "These values are gathered from the members' own records, and the series may have further members that aren't given here. A pair of members is compared in the methods that have both. The methods disagree on it if two put it in opposite orders, each by more than any stated margin, and it's otherwise too close to tell if one is within that margin. Signs are counted likewise. A percentage is null where the mean size is within the margin. Agreement between methods doesn't show that they're right.", "quantities": [{"quantity": "the barrier from the start, in eV", "methods_and_checks": ["Plane-wave PAW DFT, with waves that fade out about a cutoff of 510 eV and end at 561, the one k-point (¼, ¼, ¼) and 0.01 eV of Gaussian smearing. A learned potential proposed each route, and r²SCAN and HSE06 each relaxed its ends and its elastic band, unless a member's note says otherwise. The other hybrids are single points on HSE06's path, and the other functionals on r²SCAN's. Each member has its own lowest route, so the partner atoms can differ, as well as what the series changes. A route has a start and an end. Each is this route's own local minimum, with the reactants or the products side by side, and their lowest form can lie well under it. A site alone was relaxed once from the clean stack's structure, with no search for lower forms. Against 10 measured activation energies of H₂'s reaction with dangling bonds and of the H's loss, with zero-point terms, HSE06 was 0.35 eV off on average (16% of their size). That missed our marks, but beat predicting no change between like cases. The others' mean misses were: HISS 0.36 eV (17%), r²SCAN 0.39 eV (18%). At the Si and Ge of a channel, its barriers counted from H₂ in the gas were on average 0.33 eV too low (21%), and its energies to free an H atom 0.48 eV too high (18%). Some of the measured barriers count from H₂ dissolved in the oxide, which could move that first error by 0.1 eV (6%) either way. Those are all in Si, SiGe, SiC or SiO₂, and no other material's, passivant's or step's energy was checked."], "members": [{"member": "0%: a vacancy of O, with Si", "HSE06": 2.21, "HISS": 2.32, "r²SCAN": 2.19, "r²SCAN+rVV10": 2.2, "RPBE": 2.2}, {"member": "25%: a vacancy of O, with Si₀.₇₅Ge₀.₂₅", "HSE06": 2.23, "HISS": 2.33, "r²SCAN": 2.2, "r²SCAN+rVV10": 2.21, "RPBE": 2.22}], "agreement": {"margin": 0.05, "all methods": {"on_each_member's_sign": {"agree": 2, "disagree": 0}, "on_each_pair's_order": {"agree": 0, "disagree": 0, "too_close_to_tell": 1}}, "HISS against HSE06": {"on_each_member's_sign": {"agree": 2, "disagree": 0}, "on_each_pair's_order": {"agree": 0, "disagree": 0, "too_close_to_tell": 1}, "mean_difference": 0.105, "mean_absolute_difference_as_percent_of_the_mean_size": 4.7, "mean_absolute_difference_in_changes_between_members_as_percent_of_their_mean_size": null}, "r²SCAN against HSE06": {"on_each_member's_sign": {"agree": 2, "disagree": 0}, "on_each_pair's_order": {"agree": 0, "disagree": 0, "too_close_to_tell": 1}, "mean_difference": -0.025, "mean_absolute_difference_as_percent_of_the_mean_size": 1.1, "mean_absolute_difference_in_changes_between_members_as_percent_of_their_mean_size": null}, "r²SCAN+rVV10 against HSE06": {"on_each_member's_sign": {"agree": 2, "disagree": 0}, "on_each_pair's_order": {"agree": 0, "disagree": 0, "too_close_to_tell": 1}, "mean_difference": -0.015, "mean_absolute_difference_as_percent_of_the_mean_size": 0.7, "mean_absolute_difference_in_changes_between_members_as_percent_of_their_mean_size": null}, "RPBE against HSE06": {"on_each_member's_sign": {"agree": 2, "disagree": 0}, "on_each_pair's_order": {"agree": 0, "disagree": 0, "too_close_to_tell": 1}, "mean_difference": -0.01, "mean_absolute_difference_as_percent_of_the_mean_size": 0.5, "mean_absolute_difference_in_changes_between_members_as_percent_of_their_mean_size": null}}}, {"quantity": "the reverse barrier, in eV", "methods_and_checks": ["Plane-wave PAW DFT, with waves that fade out about a cutoff of 510 eV and end at 561, the one k-point (¼, ¼, ¼) and 0.01 eV of Gaussian smearing. A learned potential proposed each route, and r²SCAN and HSE06 each relaxed its ends and its elastic band, unless a member's note says otherwise. The other hybrids are single points on HSE06's path, and the other functionals on r²SCAN's. Each member has its own lowest route, so the partner atoms can differ, as well as what the series changes. A route has a start and an end. Each is this route's own local minimum, with the reactants or the products side by side, and their lowest form can lie well under it. A site alone was relaxed once from the clean stack's structure, with no search for lower forms. Against 10 measured activation energies of H₂'s reaction with dangling bonds and of the H's loss, with zero-point terms, HSE06 was 0.35 eV off on average (16% of their size). That missed our marks, but beat predicting no change between like cases. The others' mean misses were: HISS 0.36 eV (17%), r²SCAN 0.39 eV (18%). At the Si and Ge of a channel, its barriers counted from H₂ in the gas were on average 0.33 eV too low (21%), and its energies to free an H atom 0.48 eV too high (18%). Some of the measured barriers count from H₂ dissolved in the oxide, which could move that first error by 0.1 eV (6%) either way. Those are all in Si, SiGe, SiC or SiO₂, and no other material's, passivant's or step's energy was checked."], "members": [{"member": "0%: a vacancy of O, with Si", "HSE06": 2.48, "HISS": 2.68, "r²SCAN": 2.4, "r²SCAN+rVV10": 2.39, "RPBE": 2.3}, {"member": "25%: a vacancy of O, with Si₀.₇₅Ge₀.₂₅", "HSE06": 2.51, "HISS": 2.69, "r²SCAN": 2.42, "r²SCAN+rVV10": 2.41, "RPBE": 2.33}], "agreement": {"margin": 0.05, "all methods": {"on_each_member's_sign": {"agree": 2, "disagree": 0}, "on_each_pair's_order": {"agree": 0, "disagree": 0, "too_close_to_tell": 1}}, "HISS against HSE06": {"on_each_member's_sign": {"agree": 2, "disagree": 0}, "on_each_pair's_order": {"agree": 0, "disagree": 0, "too_close_to_tell": 1}, "mean_difference": 0.19, "mean_absolute_difference_as_percent_of_the_mean_size": 7.6, "mean_absolute_difference_in_changes_between_members_as_percent_of_their_mean_size": null}, "r²SCAN against HSE06": {"on_each_member's_sign": {"agree": 2, "disagree": 0}, "on_each_pair's_order": {"agree": 0, "disagree": 0, "too_close_to_tell": 1}, "mean_difference": -0.085, "mean_absolute_difference_as_percent_of_the_mean_size": 3.4, "mean_absolute_difference_in_changes_between_members_as_percent_of_their_mean_size": null}, "r²SCAN+rVV10 against HSE06": {"on_each_member's_sign": {"agree": 2, "disagree": 0}, "on_each_pair's_order": {"agree": 0, "disagree": 0, "too_close_to_tell": 1}, "mean_difference": -0.095, "mean_absolute_difference_as_percent_of_the_mean_size": 3.8, "mean_absolute_difference_in_changes_between_members_as_percent_of_their_mean_size": null}, "RPBE against HSE06": {"on_each_member's_sign": {"agree": 2, "disagree": 0}, "on_each_pair's_order": {"agree": 0, "disagree": 0, "too_close_to_tell": 1}, "mean_difference": -0.18, "mean_absolute_difference_as_percent_of_the_mean_size": 7.2, "mean_absolute_difference_in_changes_between_members_as_percent_of_their_mean_size": null}}}, {"quantity": "the reaction energy, in eV", "methods_and_checks": ["Plane-wave PAW DFT, with waves that fade out about a cutoff of 510 eV and end at 561, the one k-point (¼, ¼, ¼) and 0.01 eV of Gaussian smearing. A learned potential proposed each route, and r²SCAN and HSE06 each relaxed its ends and its elastic band, unless a member's note says otherwise. The other hybrids are single points on HSE06's path, and the other functionals on r²SCAN's. Each member has its own lowest route, so the partner atoms can differ, as well as what the series changes. A route has a start and an end. Each is this route's own local minimum, with the reactants or the products side by side, and their lowest form can lie well under it. A site alone was relaxed once from the clean stack's structure, with no search for lower forms. Against 10 measured activation energies of H₂'s reaction with dangling bonds and of the H's loss, with zero-point terms, HSE06 was 0.35 eV off on average (16% of their size). That missed our marks, but beat predicting no change between like cases. The others' mean misses were: HISS 0.36 eV (17%), r²SCAN 0.39 eV (18%). At the Si and Ge of a channel, its barriers counted from H₂ in the gas were on average 0.33 eV too low (21%), and its energies to free an H atom 0.48 eV too high (18%). Some of the measured barriers count from H₂ dissolved in the oxide, which could move that first error by 0.1 eV (6%) either way. Those are all in Si, SiGe, SiC or SiO₂, and no other material's, passivant's or step's energy was checked."], "members": [{"member": "0%: a vacancy of O, with Si", "HSE06": -0.27, "HISS": -0.36, "r²SCAN": -0.21, "r²SCAN+rVV10": -0.19, "RPBE": -0.1}, {"member": "25%: a vacancy of O, with Si₀.₇₅Ge₀.₂₅", "HSE06": -0.28, "HISS": -0.36, "r²SCAN": -0.22, "r²SCAN+rVV10": -0.19, "RPBE": -0.11}], "agreement": {"margin": 0.05, "all methods": {"on_each_member's_sign": {"agree": 2, "disagree": 0}, "on_each_pair's_order": {"agree": 0, "disagree": 0, "too_close_to_tell": 1}}, "HISS against HSE06": {"on_each_member's_sign": {"agree": 2, "disagree": 0}, "on_each_pair's_order": {"agree": 0, "disagree": 0, "too_close_to_tell": 1}, "mean_difference": -0.085, "mean_absolute_difference_as_percent_of_the_mean_size": 30.9, "mean_absolute_difference_in_changes_between_members_as_percent_of_their_mean_size": null}, "r²SCAN against HSE06": {"on_each_member's_sign": {"agree": 2, "disagree": 0}, "on_each_pair's_order": {"agree": 0, "disagree": 0, "too_close_to_tell": 1}, "mean_difference": 0.06, "mean_absolute_difference_as_percent_of_the_mean_size": 21.8, "mean_absolute_difference_in_changes_between_members_as_percent_of_their_mean_size": null}, "r²SCAN+rVV10 against HSE06": {"on_each_member's_sign": {"agree": 2, "disagree": 0}, "on_each_pair's_order": {"agree": 0, "disagree": 0, "too_close_to_tell": 1}, "mean_difference": 0.085, "mean_absolute_difference_as_percent_of_the_mean_size": 30.9, "mean_absolute_difference_in_changes_between_members_as_percent_of_their_mean_size": null}, "RPBE against HSE06": {"on_each_member's_sign": {"agree": 2, "disagree": 0}, "on_each_pair's_order": {"agree": 0, "disagree": 0, "too_close_to_tell": 1}, "mean_difference": 0.17, "mean_absolute_difference_as_percent_of_the_mean_size": 61.8, "mean_absolute_difference_in_changes_between_members_as_percent_of_their_mean_size": null}}}, {"quantity": "the top's height over the separated reactants, with the site neutral, any molecule in the gas and any carrier at the band edge of the material that each member names, in eV", "methods_and_checks": ["Plane-wave PAW DFT, with waves that fade out about a cutoff of 510 eV and end at 561, the one k-point (¼, ¼, ¼) and 0.01 eV of Gaussian smearing. A learned potential proposed each route, and r²SCAN and HSE06 each relaxed its ends and its elastic band, unless a member's note says otherwise. The other hybrids are single points on HSE06's path, and the other functionals on r²SCAN's. Each member has its own lowest route, so the partner atoms can differ, as well as what the series changes. A route has a start and an end. Each is this route's own local minimum, with the reactants or the products side by side, and their lowest form can lie well under it. A site alone was relaxed once from the clean stack's structure, with no search for lower forms. Against 10 measured activation energies of H₂'s reaction with dangling bonds and of the H's loss, with zero-point terms, HSE06 was 0.35 eV off on average (16% of their size). That missed our marks, but beat predicting no change between like cases. The others' mean misses were: HISS 0.36 eV (17%), r²SCAN 0.39 eV (18%). At the Si and Ge of a channel, its barriers counted from H₂ in the gas were on average 0.33 eV too low (21%), and its energies to free an H atom 0.48 eV too high (18%). Some of the measured barriers count from H₂ dissolved in the oxide, which could move that first error by 0.1 eV (6%) either way. Those are all in Si, SiGe, SiC or SiO₂, and no other material's, passivant's or step's energy was checked."], "members": [{"member": "0%: a vacancy of O, with Si", "HSE06": 2.33, "HISS": 2.4, "r²SCAN": 2.23, "r²SCAN+rVV10": 2.13, "RPBE": 2.54}, {"member": "25%: a vacancy of O, with Si₀.₇₅Ge₀.₂₅", "HSE06": 2.36, "HISS": 2.42, "r²SCAN": 2.24, "r²SCAN+rVV10": 2.15, "RPBE": 2.57}], "agreement": {"margin": 0.05, "all methods": {"on_each_member's_sign": {"agree": 2, "disagree": 0}, "on_each_pair's_order": {"agree": 0, "disagree": 0, "too_close_to_tell": 1}}, "HISS against HSE06": {"on_each_member's_sign": {"agree": 2, "disagree": 0}, "on_each_pair's_order": {"agree": 0, "disagree": 0, "too_close_to_tell": 1}, "mean_difference": 0.065, "mean_absolute_difference_as_percent_of_the_mean_size": 2.8, "mean_absolute_difference_in_changes_between_members_as_percent_of_their_mean_size": null}, "r²SCAN against HSE06": {"on_each_member's_sign": {"agree": 2, "disagree": 0}, "on_each_pair's_order": {"agree": 0, "disagree": 0, "too_close_to_tell": 1}, "mean_difference": -0.11, "mean_absolute_difference_as_percent_of_the_mean_size": 4.7, "mean_absolute_difference_in_changes_between_members_as_percent_of_their_mean_size": null}, "r²SCAN+rVV10 against HSE06": {"on_each_member's_sign": {"agree": 2, "disagree": 0}, "on_each_pair's_order": {"agree": 0, "disagree": 0, "too_close_to_tell": 1}, "mean_difference": -0.205, "mean_absolute_difference_as_percent_of_the_mean_size": 8.7, "mean_absolute_difference_in_changes_between_members_as_percent_of_their_mean_size": null}, "RPBE against HSE06": {"on_each_member's_sign": {"agree": 2, "disagree": 0}, "on_each_pair's_order": {"agree": 0, "disagree": 0, "too_close_to_tell": 1}, "mean_difference": 0.21, "mean_absolute_difference_as_percent_of_the_mean_size": 9.0, "mean_absolute_difference_in_changes_between_members_as_percent_of_their_mean_size": null}}}]}